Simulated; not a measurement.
{"formula": "LiTlSe2", "space_group": "I-42d", "property": "relaxed structure and formation energy", "method": {"name": "r²SCAN+rVV10", "program": "dft", "known_error": "On compounds with a large volume per atom in our tests, it missed measured formation enthalpies by 0.06 eV per atom and volumes by 1.7% on average. Its competing phases and elements may have used any of our builds. Put on one zero, their energies agreed within 0.13 meV per atom in nine of ten, but about one magnetic run in fifty ended in another state."}, "notes": ["A learned potential took the relaxation's first steps, and DFT finished it. No distortion of lower symmetry was looked for, except any that an order of spins or orbitals brings, so the crystal may be unstable against one.", "The values with spin–orbit coupling rest on a further run, with no atom moved. All the others leave it out.", "The hull is built from a list of measured and predicted phases of these elements, in the same method. Most of those were relaxed by a learned potential and then loosely by DFT, which in a few left the potential's cell as it was.", "Without spin–orbit coupling, which lowers free atoms of Tl, Pb, Bi and Po, the cohesive energy is too high.", "The formation energy is relative to bcc Li, hcp Tl and trigonal Se.", "Without spin–orbit coupling, a narrow gap in r²SCAN+rVV10 of a compound of Sb, Te, Hg or Tl can be too wide as well as too narrow.", "With spin–orbit coupling a gap in r²SCAN+rVV10 is usually too narrow, so it needn't be nearer the real one than the gap without."], "structure": {"cell": {"a": 5.971, "c": 12.015}, "sites": [["Li", "4a", 0, 0, 0], ["Tl", "4b", 0, 0, 0.5], ["Se", "8d", 0.2297, 0.25, 0.125]], "relaxed_in": "r²SCAN+rVV10", "before_relaxation": {"source": "a calculated one, made by putting other elements into a structure from the Materials Project or the Crystallography Open Database and relaxing it with the learned potential PET-OMat", "space_group": "I-42d", "cell": {"a": 6.078, "c": 12.239}, "sites": [["Li", "4a", 0, 0, 0], ["Tl", "4b", 0, 0, 0.5], ["Se", "8d", 0.231, 0.25, 0.125]]}}, "values": {"formation_energy_eV_per_atom": -0.718, "energy_above_hull_meV_per_atom": 0, "cohesive_energy_eV_per_atom": 3.06, "band_gap_eV": 1.18, "gap_is_direct": true, "least_direct_gap_eV": 1.18, "density_g_per_cm3": 5.73, "volume_Å3_per_atom": 26.77, "magnetic_order": "none", "formation_energy_with_spin_orbit_eV_per_atom": -0.715, "band_gap_with_spin_orbit_eV": 1.08, "least_direct_gap_with_spin_orbit_eV": 1.08, "dimensions_of_bonding": 3, "is_polar": false, "nearest_neighbours_Å": {"Li–Se": 2.52, "Tl–Se": 2.66}, "neighbours": {"Li": "4 Se at 2.52 Å [LiSe₄ tetrahedron]", "Tl": "4 Se at 2.66 Å [TlSe₄ tetrahedron]", "Se": "2 Li at 2.52 Å and 2 Tl at 2.66 Å"}, "lowest_mixture_of_other_formulas": [{"formula": "TlSe", "space_group": "I4/mcm", "share_of_atoms": 0.5, "formation_energy_eV_per_atom": -0.371, "structure_is_from": "the Materials Project"}, {"formula": "Li2Se", "space_group": "Fm-3m", "share_of_atoms": 0.375, "formation_energy_eV_per_atom": -1.42, "structure_is_from": "the Materials Project"}, {"formula": "Se", "share_of_atoms": 0.125}], "energy_above_that_mixture_meV_per_atom": 0}, "notes_on_the_results": {"notes": ["Through its 4 Se, Li shares corners with 4 Li (Li–Se–Li 114°) and 8 Tl. Through its 4 Se, Tl shares corners with 8 Li and 4 Tl (Tl–Se–Tl 105°).", "Another structure of this formula, one built by analogy with a form of LiInSe₂, in space group Pna2_1, lies 3 meV per atom above the crystal, which counts as a tie, and has nearly the same volume.", "The relaxed crystal is itself among the listed phases, one built by analogy with a form of LiInSe₂.", "No moments survive from a start with parallel spins.", "The band gap is direct, at Γ."]}, "run_times": {"relaxation_and_ground_state": ["The learned potential PET-MAD, first guess at the structure, which DFT may not use (8 atoms): 13 s on 4 vCPUs (AMD EPYC).", "r²SCAN+rVV10 single point, 3 runs (8 atoms): from 7 s (200 k-points) to 14 s (75 k-points, spin-polarised) on 4 vCPUs, summing to 28 s.", "r²SCAN+rVV10 relaxation (8 atoms, 75 k-points, 6 steps): 8 s on 4 vCPUs (Intel Xeon 6975P-C).", "r²SCAN+rVV10 single point with band energies, 2 runs (8 atoms, 75 k-points): 9 s (bands at 3 k-points) and 18 s (bands at 49 k-points) on 4 vCPUs (Intel Xeon).", "r²SCAN+rVV10+SOC single point with band energies, 2 runs (8 atoms, 32 k-points): 11 s (bands at 8 k-points) and 32 s (with a search for the band edges over many further k-points) on 4 vCPUs (Intel Xeon).", "Together these used 7.9 vCPU-minutes."]}}